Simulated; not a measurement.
{"formula": "Fe(BF4)2", "space_group": "C2/m", "property": "quasiparticle band gap", "method": {"name": "G₀W₀ from r²SCAN, without phonons or spin–orbit coupling, but for the values that name the coupling", "program": "VASP 6.6.1", "known_error": "In our tests on 16 magnetic insulators of 3d metals, G₀W₀ from r²SCAN missed the measured gap, mostly an optical one, by 0.35 eV on average and by 1.1 at worst, and was usually too narrow."}, "notes": ["The d orbitals of Fe are filled as in the ground state, but neither r²SCAN nor G₀W₀ has a U.", "Whether the gap is direct is judged in the zone of the magnetic cell, which is twice as large as the crystal's primitive cell and folds its bands.", "Excitations within a partly filled d shell can absorb light far below this gap.", "VASP gives the quasiparticle levels, in the ground state's magnetic order, and our own scripts extrapolate them in k-points and basis and interpolate them between k-points.", "The remaining notes are on the crystal's structure and ground state.", "r²SCAN+U+rVV10 can choose the wrong magnetic order, or give one to a crystal that really has none."], "caution": "Some of these results are doubtful; see the notes after them.", "values": {"band_gap_eV": 6.89, "gap_type": "direct, or nearly so", "least_direct_gap_eV": 6.89, "numerical_error_eV": 0.32, "band_gap_with_spin_orbit_eV": 6.89, "band_gap_in_r²SCAN_eV": 1.28, "quasiparticle_weight_at_valence_top": 0.79, "quasiparticle_weight_at_conduction_bottom": 0.78}, "structure": {"cell": {"a": 9.379, "b": 5.655, "c": 4.838, "beta": 103.61}, "sites": [["Fe", "2a", 0, 0, 0], ["B", "4i", 0.1982, 0, 0.6709], ["F", "4i", 0.1578, 0, 0.3658], ["F", "4i", 0.3454, 0, 0.7611], ["F", "8j", 0.1295, 0.1966, 0.7686]], "relaxed_in": "r²SCAN+U+rVV10 (U = 2.5 eV on Fe)", "starting_structure": "a calculated one from the Alexandria database"}, "ground_state": {"method": "r²SCAN+U+rVV10", "program": "our DFT code", "energy_above_hull_meV_per_atom": 27, "band_gap_eV": 3.56, "magnetic_order": "antiferromagnetic", "kind_of_order_is_decided_in_this_method": false}, "notes_on_the_results": {"notes": ["Other k-points, in another valley or along a flat band, lie so near an edge in energy that whether the gap is direct is too close to tell.", "By their charge within the atoms' spheres, the states at the top are 87% Fe d, and those at the bottom 86% Fe d. In these runs r²SCAN's own gap is 1.28 eV. The electrons' permittivity ε∞, in the RPA on r²SCAN's orbitals, is 1.9 on the finest mesh. The quasiparticles' weights Z are 0.79 at the top and 0.78 at the bottom.", "Convergence: meshes of 3 and 8 k-points, with the screening and the empty bands cut off at 100 eV, put the two edge states 7.09 eV apart. Extrapolating the mesh changes that by 0.00 eV, and extrapolating the basis by −0.19 eV. These steps are numerical, and only their sum is G₀W₀'s gap. The basis's effect was found on a coarse mesh, in the chemical cell with parallel spins, with cutoffs of up to 400 eV, and carried to these states by a fit on their orbitals. The gap's numerical error is about ±0.32 eV, mostly from the basis.", "With spin–orbit coupling and the spins along c, the gap is 6.89 eV. The shifts are those of like states in self-consistent r²SCAN+U, at the edges' k-points and others near them in energy. That run has a U of 4 eV, starts from the collinear filling of the d orbitals, and tries no other.", "The remaining notes are on the crystal's structure and ground state.", "The magnetic order is undecided, since the lowest states are too close to rank with confidence.", "The gap depends on the order: in r²SCAN+U+rVV10 and on the same k-points, another state, with a net moment of 4.0 μB per formula unit, has a gap that is 0.06 eV narrower."]}, "run_times": {"this_property": ["Our DFT code, r²SCAN+U+rVV10 single point with band energies (22 atoms, 192 k-points, bands at 1 k-point, spin-polarised): 50 s on 16 vCPUs (Intel Xeon)."]}}